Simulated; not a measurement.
{"formula": "Y2ScZn", "space_group": "Imm2", "property": "relaxed structure and formation energy", "method": {"name": "r²SCAN", "program": "dft", "known_error": "On alloys and other crystals with few anions or none in our tests, it missed measured formation enthalpies by 0.05 eV per atom and volumes by 1.5% on average. Its competing phases and elements may have used any of our builds. Put on one zero, their energies agreed within 0.13 meV per atom in nine of ten, but about one magnetic run in fifty ended in another state."}, "notes": ["A learned potential took the relaxation's first steps, and DFT finished it. No distortion of lower symmetry was looked for, except any that an order of spins or orbitals brings, so the crystal may be unstable against one.", "The hull is built from a list of measured and predicted phases of these elements, in the same method. Most of those were relaxed by a learned potential and then loosely by DFT, which in a few left the potential's cell as it was.", "In our tests the cohesive energies of 22 transition metals missed by 0.4 eV per atom on average, and a compound carries its elements' errors in proportion.", "The states at the Fermi level are averaged over about 0.1 eV.", "A label such as Y1 counts that element's sites, in the structure's order.", "The formation energy is relative to hcp Y (ferromagnetic in r²SCAN, unlike the real metal; the moments lower that metal by about 40 meV per Y atom), hcp Sc (ferromagnetic in r²SCAN, unlike the real metal; the moments lower that metal by about 40 meV per Sc atom) and hcp Zn.", "Our list of phases has no other structure of this formula, so none was compared."], "structure": {"cell": {"a": 3.604, "b": 5.133, "c": 11.134}, "sites": [["Y", "2a", 0, 0, 0], ["Y", "2b", 0, 0.5, 0.2137], ["Sc", "2a", 0, 0, 0.4209], ["Zn", "2b", 0, 0.5, 0.7269]], "relaxed_in": "r²SCAN", "before_relaxation": {"source": "a calculated one from the Alexandria database", "space_group": "Imm2", "cell": {"a": 3.603, "b": 5.153, "c": 11.081}, "sites": [["Y", "2a", 0, 0, 0], ["Y", "2b", 0, 0.5, 0.2157], ["Sc", "2a", 0, 0, 0.4267], ["Zn", "2b", 0, 0.5, 0.7278]]}}, "values": {"formation_energy_eV_per_atom": -0.167, "energy_above_hull_meV_per_atom": 46, "cohesive_energy_eV_per_atom": 3.6, "band_gap_eV": 0.0, "states_at_fermi_level_per_eV_per_atom": 0.95, "unenhanced_sommerfeld_coefficient_mJ_per_K2_per_mol_of_atoms": 2.24, "density_g_per_cm3": 4.65, "volume_Å3_per_atom": 25.75, "magnetic_order": "none", "dimensions_of_bonding": 3, "is_polar": true, "nearest_neighbours_Å": {"Sc–Zn": 2.81, "Y–Zn": 3.1}, "neighbours": {"Y1": "2 Zn at 3.10 Å, 4 Sc at 3.26 Å and 6 Y (2 at 3.50, 2 at 3.60 and 2 at 3.66 Å)", "Y2": "4 Zn at 3.14 Å, 4 Sc (2 at 3.45 and 2 at 3.72 Å) and 6 Y (2 at 3.50, 2 at 3.60 and 2 at 3.66 Å)", "Sc": "2 Zn at 2.81 Å (80° apart), 8 Y (4 at 3.26, 2 at 3.45 and 2 at 3.72 Å) and 2 Sc at 3.60 Å", "Zn": "2 Sc at 2.81 Å (80° apart) and 6 Y (2 at 3.10 and 4 at 3.14 Å)"}, "shortest_distances_of_other_pairs_Å": {"Zn–Zn": 3.6}, "lowest_mixture_of_other_formulas": [{"formula": "Sc2Zn", "space_group": "Pnma", "share_of_atoms": 0.375, "formation_energy_eV_per_atom": -0.295, "structure_is_from": "OQMD"}, {"formula": "Y2Zn", "space_group": "Pnma", "share_of_atoms": 0.375, "formation_energy_eV_per_atom": -0.273, "structure_is_from": "OQMD"}, {"formula": "Y", "share_of_atoms": 0.25}], "energy_above_that_mixture_meV_per_atom": 46}, "notes_on_the_results": {"notes": ["No lower state came from starting with parallel or opposed spins."]}, "run_times": {"relaxation_and_ground_state": ["The learned potential PET-MAD, first guess at the structure, which DFT may not use (4 atoms): 11 s on 4 vCPUs (Intel Xeon).", "r²SCAN single point, 11 runs: from 9 s (4 atoms, 480 k-points, light settings) to 35 s (8 atoms, 240 k-points, spin-polarised, light settings) on 4 vCPUs (AMD EPYC), summing to 3.3 min.", "r²SCAN single point, 4 runs (8 atoms, spin-polarised, light settings): from 11 s (240 k-points) to 25 s (288 k-points) on 16 vCPUs (AMD EPYC), summing to 73 s.", "r²SCAN relaxation (4 atoms, 432 k-points, 6 steps): 21 s on 4 vCPUs (AMD EPYC).", "r²SCAN relaxation (4 atoms, 1,944 k-points, 4 steps): 20 s on 16 vCPUs (AMD EPYC).", "r²SCAN single point with band energies (4 atoms, 480 k-points, bands at 327 k-points): 22 s on 4 vCPUs (AMD EPYC).", "Together these used 42 vCPU-minutes."]}}